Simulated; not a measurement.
{"formula": "Y2O3", "space_group": "Pnma", "property": "point defect", "of": {"defect": "Mn on Y's site", "site": ["Y", "4c", 0.2594, 0.25, 0.9492]}, "method": {"name": "HSE06 supercell at one k-point, with the atoms held where r²SCAN left them after a search in PBEsol, and corrected for its size", "program": "VASP 6.6.1, with our DFT code for the band gap and the permittivities, and pydefect 0.10.1 for the correction", "known_error": "Twelve levels of V to Ni in five semiconductors, none an oxide or halide, lay 0.2 eV too near the valence band on average and up to 0.75."}, "notes": ["Where Mn has a partly filled d or f shell, its levels are less sure, since its structures and spins come from semilocal functionals, and a hybrid too can misplace such a shell.", "Only the nearest neighbours are listed, so longer bonds may be left out.", "The remaining notes are on the crystal's structure and ground state.", "The gap in r²SCAN is typically 20 to 30% too narrow, by our tests."], "caution": "Some of these results are doubtful; see the notes after them.", "values": {"host_band_gap_eV": 4.28, "stable_charges": [2, 1, 0, -1], "transition_levels": [{"charges": "+2/+1", "above_valence_band_eV": 0.52, "below_conduction_band_eV": 3.75}, {"charges": "+1/0", "above_valence_band_eV": 1.36, "below_conduction_band_eV": 2.92}, {"charges": "0/-1", "above_valence_band_eV": 1.85, "below_conduction_band_eV": 2.43}]}, "structure": {"cell": {"a": 5.975, "b": 3.315, "c": 12.926}, "sites": [["Y", "4c", 0.1822, 0.25, 0.198], ["Y", "4c", 0.2594, 0.25, 0.9492], ["O", "4c", 0.0255, 0.25, 0.3916], ["O", "4c", 0.1287, 0.25, 0.7806], ["O", "4c", 0.3614, 0.25, 0.5631]], "relaxed_in": "r²SCAN", "starting_structure": "a calculated one from the Materials Cloud three-dimensional crystals database, as copied in the data set Massive Atomic Diversity"}, "ground_state": {"method": "r²SCAN", "program": "our DFT code", "energy_above_hull_meV_per_atom": 101, "magnetic_order": "none"}, "notes_on_the_results": {"notes": ["Charges from +4 to −2 were calculated, in a supercell of 120 atoms whose images lie 11.6 Å apart. There, at one mean-value k-point, away from Γ, VASP relaxed 41 defect structures with PBEsol, and then, with r²SCAN, the best at each charge that the defect held. A relaxation stops, often at its first step in the second functional, once it is predicted to gain under 4 meV more in the first or 8 meV in the second, and that gain is counted. One that runs out of steps may have up to 50 meV left. The size correction (after Kumagai and Oba) uses a static permittivity of 20 to 31 by axis. Of two sites it is on the one that is lowest at a charge of +4, by 1.00 eV in PBEsol. Its other charges were started only there, and on another site its levels may differ.", "VASP then ran HSE06 on eight of the defect's structures and on the perfect cell, with the atoms held. Those are the states that were stable in r²SCAN or might become so, with any other spin that lay lowest in PBEsol but that neither of the two could hold, and the hybrid hasn't tested any other charge. The valence-band top is the perfect cell's highest level, moved by r²SCAN's step from its k-point to the true top, and the gap of 4.3 eV is HSE06's by our DFT code.", "As the Fermi level rises through the gap, the defect's charge goes from +2 to +1, then 0, then −1. (+2/+1) lies 0.52 eV above the valence-band top and 3.75 eV below the conduction-band bottom. (+1/0) lies 1.36 eV above the valence-band top and 2.92 eV below the conduction-band bottom. (0/−1) lies 1.85 eV above the valence-band top and 2.43 eV below the conduction-band bottom.", "Counting from the valence-band top, the study from r²SCAN's energies, in the same gap, has (+3/+2) at 0.39 eV; (+2/+1) at 1.05 eV; (+1/0) at 1.92 eV; (0/−1) at 2.28 eV.", "At a charge of +2, with two unpaired electrons and 76% of the atoms' spin on one Mn, it has 6 O at 1.86 to 1.99 Å, where Y had 7 O at 2.23 to 2.60 Å (of which 1 O is now 3.33 Å away), and lies 0.4 Å off the site. At a charge of +1, with three unpaired electrons and 90% of the atoms' spin on one Mn, it has 6 O at 1.96 to 2.06 Å, where Y had 7 O at 2.23 to 2.60 Å (of which 1 O is now 3.33 Å away), and lies 0.4 Å off the site. At a charge of 0, with four unpaired electrons and 93% of the atoms' spin on one Mn, it has 6 O at 1.90 to 2.34 Å, where Y had 7 O at 2.23 to 2.60 Å (of which 1 O is now 3.39 Å away), and lies 0.5 Å off the site. At a charge of −1, with five unpaired electrons and 95% of the atoms' spin on one Mn, it has 6 O at 2.09 to 2.52 Å, where Y had 7 O at 2.23 to 2.60 Å (of which 1 O is now 3.10 Å away), and lies 0.3 Å off the site.", "In HSE06 some of the charge is in a band at a charge of −2, so that state is left out.", "HSE06 often makes so wide a gap too narrow, by a few tenths of an eV or, in the widest, by over 2 eV, so levels may lie further from one edge or both than is given, and one just inside the true gap may be missed.", "The remaining notes are on the crystal's structure and ground state.", "The crystal lies 101 meV per atom above another structure of this formula, a measured one (COD 1513300) in space group Ia-3."]}, "run_times": {"this_property": ["Our DFT code, r²SCAN single point (20 atoms, 36 k-points): 11 s on 4 vCPUs (AMD EPYC).", "Our DFT code, HSE06 single point with band energies (20 atoms, 24 k-points, bands at 2 k-points): 54 s on 16 vCPUs (AMD EPYC).", "Our DFT code, r²SCAN single point with band energies (20 atoms, 135 k-points, bands at 4 k-points): 18 s on 4 vCPUs (AMD EPYC).", "Our DFT code, r²SCAN DFPT Γ-point phonons, permittivity and Born charges with their ground state (20 atoms, 36 k-points, further k-points of its own for the field's response): 48 s on 16 vCPUs (AMD EPYC).", "pydefect, finite-size charge corrections, 50 runs: 2 to 4 s each on 4 vCPUs, summing to 2.2 min.", "Its runs, timed or not, include those on the perfect crystal, and the semilocal search for the defect's structures."]}}